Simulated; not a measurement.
{"material": "amorphous Ta₆₃Si₂₄La₁₃ oxide", "nominal_atomic_percent": {"La": 4.0, "O": 69.23, "Si": 7.38, "Ta": 19.38}, "how_its_cells_were_made": "The learned potential PET-MAD-S 1.6 cooled 6 melts of about 102 atoms (starting temperature 3900 to 4500 K) at 85 to 98 K/ps, with its pressure corrected to DFT's, to 45% of their starting temperature, and then to 300 K in a few ps. VASP, in r²SCAN+rVV10 without spin, then relaxed each glass's atoms and volume at 0 K. Springs kept the hot anions from pairing. So fast a quench leaves more disorder than a real glass has, and the composition may really crystallise or unmix.", "cell": "Number 1 of 6. One cell's values scatter about the glass's.", "atoms_in_the_cell": {"La": 4, "O": 70, "Si": 7, "Ta": 20}, "structure": {"method": "A learned potential's quench, last relaxed in r²SCAN+rVV10 by our DFT code.", "cubic_cell_side_angstrom": 11.113, "positions_angstrom": {"La": [[2.15, 3.02, 4.71], [9.8, 6.07, 8.81], [8.01, 9.73, 0.4], [5.5, 8.56, 3.46]], "O": [[10.01, 10.6, 6.34], [8.12, 1.21, 1.79], [0.31, 6.44, 10.29], [7.5, 4.68, 5.01], [9.81, 8.29, 7.87], [5.54, 6.93, 10.28], [1.33, 8.48, 0.63], [1.64, 2.98, 6.92], [9.75, 5.2, 6.13], [2.79, 10.79, 6.67], [7.76, 6.21, 7.17], [7.3, 1.57, 9.43], [11.07, 3.76, 4.02], [2.01, 11.07, 0.76], [7.27, 6.99, 3.91], [8.98, 2.98, 10.93], [10.65, 4.2, 1.53], [1.12, 9.82, 3.07], [1.02, 0.74, 4.51], [4.2, 4.78, 0.06], [10.48, 7.02, 1.62], [10.66, 3.56, 8.83], [3.12, 9.86, 9.1], [7.5, 0.4, 6.38], [4.11, 9.32, 0.55], [3.56, 10.2, 3.33], [5.83, 10.44, 10.29], [2.54, 4.26, 9.15], [8.97, 0.31, 4.12], [1.6, 6.01, 1.57], [5.44, 8.76, 8.21], [3.31, 7.78, 2.4], [0.68, 6.65, 7.19], [3.14, 7.28, 9.91], [6.54, 1.34, 4.12], [5.45, 10.26, 5.63], [5.83, 3.58, 2.67], [3.25, 5.02, 5.13], [6.96, 10.24, 2.69], [8.08, 3.83, 8.05], [3.8, 1.26, 5.0], [5.32, 0.71, 7.78], [6.63, 8.07, 1.21], [7.11, 5.54, 1.17], [9.35, 2.19, 5.81], [3.71, 7.39, 4.91], [10.83, 1.42, 2.05], [1.45, 0.9, 8.58], [1.3, 2.34, 10.7], [1.21, 6.15, 4.03], [9.35, 5.73, 3.72], [9.76, 1.03, 8.42], [5.88, 2.95, 6.35], [9.96, 7.81, 5.22], [1.51, 9.0, 5.41], [3.22, 4.31, 2.67], [3.21, 2.08, 1.44], [3.52, 6.31, 7.57], [3.58, 1.22, 10.09], [5.14, 6.03, 3.08], [7.95, 10.01, 8.49], [9.74, 9.91, 2.03], [8.2, 7.16, 10.41], [5.55, 2.35, 0.1], [5.49, 5.87, 6.06], [10.01, 10.06, 10.3], [8.51, 3.48, 3.03], [5.43, 4.72, 8.57], [7.46, 8.46, 6.02], [0.75, 9.63, 7.98]], "Si": [[7.52, 0.53, 3.13], [3.91, 6.22, 6.02], [0.69, 7.0, 0.59], [9.0, 0.59, 5.8], [2.07, 10.62, 8.11], [6.88, 6.86, 0.16], [2.45, 1.39, 0.16]], "Ta": [[9.87, 10.16, 8.51], [11.0, 5.61, 2.77], [9.4, 3.88, 4.9], [2.56, 9.46, 1.65], [1.28, 2.85, 8.73], [8.42, 6.75, 5.42], [5.51, 1.16, 5.76], [3.01, 6.1, 3.29], [6.8, 5.19, 3.03], [5.46, 1.02, 9.7], [3.86, 5.57, 9.38], [9.49, 2.72, 1.59], [4.39, 8.7, 9.89], [2.38, 10.58, 4.81], [6.62, 9.68, 7.1], [6.53, 4.65, 7.05], [8.87, 2.51, 9.09], [4.53, 3.43, 1.29], [0.19, 8.21, 6.55], [10.72, 10.95, 3.06]]}}, "density": {"method": "The volume that VASP's r²SCAN+rVV10 gave after the learned potential's quench.", "known_error": "It was 4% from the measured density (root mean square) in 45 oxide glasses and dense films.", "g_per_cm3": 6.64}, "thermal_conductivity": {"method": "Calculated by the harmonic theory of Allen and Feldman, in r²SCAN+rVV10 without spin, by our plane-wave PAW DFT code. That relaxed the cell's atoms again at its volume, to 0.003 eV/Å, and found its force constants by perturbation theory, at 500 eV and Γ. They were interpolated to 4×4×4 wavevectors, with the long-ranged forces of the Born charges. A mode's diffusivity sums its couplings to the others by the heat flux, and we gave that sum's delta function a Gaussian's standard deviation of 1.1 meV, which is four spacings of the lower half of the modes. The modes have Bose–Einstein statistics, and the structure is frozen at every temperature. Anharmonicity, the long free paths of sound waves, any electrons' heat and a film's interfaces are left out.", "known_error": "It usually reads low, and it failed its check on films. For about 55 bulk oxide glasses at room temperature, it gave a median 0.8 of the measured value, and 0.65 to 1.1 for eight in ten. About a quarter of those were measured as diffusivities, which we multiplied by our own heat capacities. For 19 oxide and nitride films the median was 0.8 too, but that range was 0.5 to 1.6, and it predicted the changes between one laboratory's films no better than assuming none. In–Zn and In–Ga–Zn oxides read 0.45 to 0.75, and no oxide of Hf or Zr could be checked. Other temperatures are nearly unchecked, and the cold values can be much lower still, as Si₃N₄'s was at 100 K.", "at_300_k_w_per_m_k": 0.653, "along_x_y_and_z_at_300_k_w_per_m_k": [0.642, 0.681, 0.635], "by_temperature_w_per_m_k": {"100 K": 0.354, "150 K": 0.466, "200 K": 0.546, "250 K": 0.606, "300 K": 0.653, "400 K": 0.716, "500 K": 0.755, "600 K": 0.779}}, "dielectric_response": {"method": "Perturbation theory in r²SCAN+rVV10 by our DFT code, on a shifted 2×2×2 mesh, with the ions' part from the harmonic modes at Γ. One soft mode can dominate that part in a cell.", "known_error": "These weren't themselves checked against measurements. In 356 oxide cells both constants were a median 2% above those of a method in VASP, whose static constant erred by about 25% against measured oxides. That one was 1.6 to 1.8 times too high for five of nine films with much La or Zr, and only 0.4 to 0.6 of the four highest measured constants, those of Nb₂O₅, SrTa₂O₆, LaLuO₃ and a bismuth borate.", "electronic_dielectric_constant": 3.94, "static_dielectric_constant": 15.9, "mean_born_charges_e": {"La": 4.43, "O": -2.32, "Si": 3.69, "Ta": 5.93}}, "run_times": ["r²SCAN+rVV10 relaxation, perturbation theory with a field and Allen–Feldman sums in our DFT code (101 atoms): 626 s on 16 vCPUs (AMD EPYC)."]}